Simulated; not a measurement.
{"formula": "Rb3HSe2O8", "space_group": "C2/m", "property": "relaxed structure and formation energy", "method": {"name": "r²SCAN", "program": "dft", "known_error": "On oxides and halides in our tests, it missed measured formation enthalpies by 0.07 eV per atom and volumes by 1% on average. Its competing phases and elements may have used any of our builds. Put on one zero, their energies agreed within 0.13 meV per atom in nine of ten, but about one magnetic run in fifty ended in another state."}, "notes": ["A learned potential took the relaxation's first steps, and DFT finished it. No distortion of lower symmetry was looked for, except any that an order of spins or orbitals brings, so the crystal may be unstable against one.", "The hull is built from a list of measured and predicted phases of these elements, in the same method. Most of those were relaxed by a learned potential and then loosely by DFT, which in a few left the potential's cell as it was.", "A label such as Rb1 counts that element's sites, in the structure's order.", "The formation energy is relative to bcc Rb, H₂ molecules, trigonal Se and O₂ molecules.", "The relaxed crystal is itself among the listed phases, one from the Materials Project.", "The gap in r²SCAN is typically 20 to 30% too narrow, by our tests."], "values": {"formation_energy_eV_per_atom": -1.376, "energy_above_hull_meV_per_atom": 0, "cohesive_energy_eV_per_atom": 3.69, "band_gap_eV": 4.69, "gap_is_direct": true, "least_direct_gap_eV": 4.69, "density_g_per_cm3": 3.77, "volume_Å3_per_atom": 17.08, "magnetic_order": "none", "dimensions_of_bonding": 3, "is_polar": false, "nearest_neighbours_Å": {"H–O": 1.22, "Se–O": 1.63, "Rb–O": 2.89}, "neighbours": {"Rb1 and Rb2": "10 O at 2.89 to 3.28 Å", "H": "2 O at 1.22 Å (180° apart)", "Se": "4 O (1 at 1.63, 2 at 1.64 and 1 at 1.71 Å) [SeO₄ tetrahedron, angles 106 to 113°]", "O1 and O3": "1 Se at 1.63 to 1.64 Å and 4 Rb at 2.89 to 3.28 Å", "O2": "1 H at 1.22 Å, 1 Se at 1.71 Å and 3 Rb (1 at 3.14 and 2 at 3.26 Å)"}, "shortest_distances_of_other_pairs_Å": {"Rb–Se": 3.62, "Rb–Rb": 3.8}, "lowest_mixture_of_other_formulas": [{"formula": "Rb2SeO4", "space_group": "Pnma", "share_of_atoms": 0.5, "formation_energy_eV_per_atom": -1.547, "structure_is_from": "the Materials Project"}, {"formula": "RbHSeO4", "space_group": "P2_12_12_1", "share_of_atoms": 0.5, "formation_energy_eV_per_atom": -1.194, "structure_is_from": "the Materials Project"}], "energy_above_that_mixture_meV_per_atom": -5}, "measured": ["Measured on Rb3HSe2O8 (C2): volume 16.71 Å³/atom (4 K, diffraction)."], "structure": {"cell": {"a": 10.477, "b": 6.046, "c": 8.218, "beta": 113.29}, "sites": [["Rb", "2a", 0, 0, 0], ["Rb", "4i", 0.1974, 0, 0.6078], ["H", "2b", 0, 0.5, 0], ["Se", "4i", 0.4273, 0, 0.236], ["O", "4i", 0.2816, 0, 0.2635], ["O", "4i", 0.3886, 0, 0.0136], ["O", "8j", 0.0189, 0.2756, 0.3128]], "relaxed_in": "r²SCAN", "before_relaxation": {"source": "a calculated one from the Materials Project", "space_group": "C2/m", "cell": {"a": 10.494, "b": 6.239, "c": 8.359, "beta": 111.26}, "sites": [["Rb", "2a", 0, 0, 0], ["Rb", "4i", 0.2001, 0, 0.608], ["H", "2b", 0, 0.5, 0], ["Se", "4i", 0.4228, 0, 0.235], ["O", "4i", 0.2758, 0, 0.2671], ["O", "4i", 0.3876, 0, 0.0149], ["O", "8j", 0.0137, 0.2781, 0.3087]]}}, "notes_on_the_results": {"notes": ["Another structure of this formula, in space group C2, lies 3 meV per atom below the crystal, which counts as a tie, and has nearly the same volume.", "No moments survive from a start with parallel spins.", "The band gap is direct, at Γ."]}, "run_times": {"relaxation_and_ground_state": ["The learned potential PET-MAD, first guess at the structure, which DFT may not use (14 atoms): 13 s on 4 vCPUs (Intel Xeon).", "r²SCAN single point, 2 runs (14 atoms): 14 s (48 k-points, spin-polarised) and 16 s (144 k-points) on 4 vCPUs (Intel Xeon).", "r²SCAN relaxation (14 atoms, 48 k-points, 5 steps): 8 s on 16 vCPUs (Intel Xeon).", "r²SCAN single point with band energies (14 atoms, 48 k-points, bands at 90 k-points): 10 s on 16 vCPUs (Intel Xeon).", "r²SCAN single point with band energies (14 atoms, 48 k-points, bands at 6 k-points): 10 s on 4 vCPUs (Intel Xeon).", "Together these used 8.3 vCPU-minutes."]}}